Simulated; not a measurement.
{"formula": "HgBr2", "space_group": "P-3m1", "property": "refractive index and optical absorption", "method": {"name": "r²SCAN+rVV10 by independent particles, moved to HSE06's gap, without excitons, local fields, phonons or spin–orbit coupling", "program": "dft", "known_error": "In our tests on 54 crystals with direct gaps over 1.2 eV, it missed the refractive index measured below the gap by 3% on average, while Abbe numbers were about a quarter too high, and absorption near the edge was often only half the measured."}, "notes": ["Local fields would lower the index and the absorption most for light polarised perpendicular to its layers. In our tests on four layered semiconductors, that index less the one within the layers was 0.2 to 0.6 too high, so a large birefringence may be half the real one, and a small one many times too small or of the wrong sign. If p, d or f levels of Hg form a band edge, spin–orbit coupling mixes them, which can brighten a weak or forbidden transition, though not one that parity forbids, and can shrink the spread between polarisations.", "The onsets share the error of HSE06's gap. In our tests on 150 semiconductors to which it gave 1 to 4 eV, HSE06 missed the measured gap by 0.3 eV on average, and was up to about 1 eV too narrow in ionic ones.", "The remaining notes are on the crystal's structure and ground state.", "The gap of a halide in r²SCAN+rVV10 is typically 25 to 35% too narrow, by our tests.", "With spin–orbit coupling a gap in r²SCAN+rVV10 is usually too narrow, so it needn't be nearer the real one than the gap without."], "caution": "Some of these results are doubtful; see the notes after them.", "values": {"refractive_index_at_long_wavelengths": 2.23, "electronic_permittivity": 4.97, "refractive_index_at_589_nm": 2.35, "refractive_index_at_589_nm_by_polarisation": {"across c": 2.36, "along c": 2.34}, "birefringence_at_long_wavelengths": 0.025, "birefringence_at_589_nm": 0.014, "abbe_number": 12, "onset_of_direct_absorption_at_1_per_μm_eV": 3.11, "onset_above_band_gap_eV": 0.47, "onset_of_direct_absorption_at_10_per_μm_eV": 3.57, "direct_absorption_at_589_nm_per_μm": 0, "efficiency_of_an_ideal_solar_cell_0.5_μm_thick_by_direct_absorption_percent": 3.7}, "measured": ["Measured on HgBr2 (Cmc21): refractive index 2.095 (at 589 nm, greatest principal value).", "Measured on HgBr2 (Cmc21): refractive index 1.922 (at 589 nm, middle principal value).", "Measured on HgBr2 (Cmc21): refractive index 1.879 (at 589 nm, least principal value)."], "structure": {"cell": {"a": 4.036, "c": 6.243}, "sites": [["Hg", "1a", 0, 0, 0], ["Br", "2d", "1/3", "2/3", 0.2551]], "relaxed_in": "r²SCAN+rVV10", "starting_structure": "a calculated one from the Materials Project"}, "ground_state": {"method": "r²SCAN+rVV10", "program": "dft", "energy_above_hull_meV_per_atom": 19, "magnetic_order": "none"}, "notes_on_the_results": {"notes": ["Every transition is moved up by 0.67 eV, which makes the least direct gap 2.82 eV, as in HSE06. The band gap in HSE06 is 2.63 eV, and without phonons nothing is absorbed between the two.", "The transition across r²SCAN+rVV10's least direct gap, at Γ, is forbidden or nearly so: its Kane energy 2|p|²/m is under 0.01 eV. The first transition at that point whose mean Kane energy is 1 eV or more lies 0.33 eV higher.", "Some polarisation reaches 1 per μm at 3.03 eV, and at 3.19 eV all of them do, a spread of 0.16 eV. By axis, it is first reached at 3.19 eV across c and 3.03 eV along c.", "Up to 10 eV, the mean ε₂, smoothed by 0.1 eV, has peaks of 7.3 at 5.0 eV, 5.3 at 7.3 eV and 6.4 at 9.6 eV.", "Sunlight (AM1.5G) offers 4.7 mA/cm² above the band gap of 2.63 eV, of which a film 500 nm thick on a mirror, with no reflection at its front, absorbs 1.7 by direct transitions. With only the radiative loss of a perfect absorber with that gap, a film's efficiency would be 3.7%.", "Spin–orbit coupling, which is left out, narrows the least direct gap by 0.14 eV, and may move the onsets by as much. The Abbe number would be lower, with the edge so near to blue light.", "The remaining notes are on the crystal's structure and ground state.", "The crystal's relaxation began in space group P3 with 9 atoms in the primitive cell, and ended within 0.03 Å of the higher symmetry of space group P-3m1.", "The crystal lies 19 meV per atom above another structure of this formula, a measured one (COD 1536375) in space group Cmc2_1."]}, "run_times": {"this_property": ["HSE06 single point with band energies (3 atoms, 144 k-points, bands at 1 k-point): 11 s on 16 vCPUs (AMD EPYC).", "r²SCAN+rVV10 single point with independent-particle optics, 2 runs (3 atoms, 240 k-points): 9 s (1 k-point for the optics, 7 empty bands) and 36 s (17 empty bands, k·p interpolation between the k-points) on 4 vCPUs (AMD EPYC).", "Together these used 5.9 vCPU-minutes."]}}